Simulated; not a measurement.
{"series": "In on the Al site of amorphous Al₂O₃ in a stack of amorphous Al₂O₃ on bixbyite In₂O₃(001), by its depth at interface 1, bixbyite In₂O₃(001) under amorphous Al₂O₃", "what_changes": "its depth, and with it the local bonds and strain, and the potential of any built-in field, which in a glass is an accident of this small cell", "about": "These values are gathered from the members' own records, and the series may have further members that aren't given here. A pair of members is compared in the methods that have both. The methods disagree on it if two put it in opposite orders, each by more than any stated margin, and it's otherwise too close to tell if one is within that margin. Signs are counted likewise. A percentage is null where the mean size is within the margin. Agreement between methods doesn't show that they're right.", "quantities": [{"quantity": "the formation energy of charge 0, in eV, with atoms exchanged with their elements", "methods_and_checks": ["Plane-wave PAW DFT, with waves that fade out about a cutoff of 510 eV and end at 561, the one k-point (¼, ¼, ¼) and 0.01 eV of Gaussian smearing. The meta-GGA r²SCAN and the screened hybrid HSE06 each relaxed all the atoms, at a fixed lattice. Each cell is a periodic stack of 200 to 350 atoms or so, and a charge's images are corrected for in a model of layered dielectrics. Each charge has the lowest form that a search found near that site with the charge kept at the defect. Where a level lies outside the stack's gap, one of its charges is only metastable, and may lie several eV over a form that gives its carrier to the bands. A layer's band edges are calculated apart, in the same functional on a k-mesh, and lined up by the potential at its inner atoms. They are the bulk material's, and lack a thin layer's confinement, though a monolayer's are those of the lone sheet. A crystal's have r²SCAN's shift from spin–orbit coupling, which nothing else has, and a glass's lie in the tails of its bands. Against 10 measured levels of dangling bonds at Si and SiC under SiO₂, HSE06 was 0.58 eV off on average (28% of the gap). That failed our check, as it did no better between like cases than predicting no change. On Si its +1/0 levels were on average 0.31 eV too low (28%), and its 0/−1 levels 0.13 eV too high (12%). On SiC those of a C adatom over a second-layer C, which may not be the measured centre, were 2.01 eV too high (62%). Against 46 measured levels of main-group defects in bulk crystals, placed in the middle of such stacks' channels, HSE06 gave a value for 43, and was 0.13 eV off on average (7% of the gap). That missed our marks, but beat predicting no change between like cases. Against 24 measured levels of transition metals placed likewise, HSE06 was 0.18 eV off on average (13% of the gap). That passed our check. Against 9 measured levels in insulators, which are less surely assigned, HSE06 gave a value for 7, and was 0.54 eV off on average (8% of the insulator's calculated gap), mostly too low. That missed our marks, but beat predicting no change between like cases. Against 36 measured valence offsets at insulators, HSE06 was 0.73 eV off on average (36% of their size), mostly too low. That missed our marks, but beat predicting no change between like cases. HSE06's isotropic hyperfine couplings were a median of 22% from 9 measured ones. That missed our marks, but beat predicting no change between like cases. On amorphous Al₂O₃ on bixbyite In₂O₃(001): The disorder of so small a cell leaves a built-in field of about 0.5 V/nm in the film, in HSE06, which shifts its levels with depth."], "members": [{"member": "0.9 Å into the amorphous Al₂O₃ from interface 1, bixbyite In₂O₃(001) under amorphous Al₂O₃ (at Al140, which was bonded to four O)", "HSE06": 4.61, "HISS": 4.68, "r²SCAN": 4.5}, {"member": "1.4 Å into the amorphous Al₂O₃ from interface 1, bixbyite In₂O₃(001) under amorphous Al₂O₃ (at Al127, which was bonded to four O)", "note": "A cell of twice the area moves HSE06's energy of charge 0 by +0.39 eV, so the values aren't converged to better than that. In a cell of twice the area, charge 0 relaxed to other bonds, which is part of its change there.", "HSE06": 4.08, "HISS": 4.15, "r²SCAN": 3.89}, {"member": "1.7 Å into the amorphous Al₂O₃ from interface 1, bixbyite In₂O₃(001) under amorphous Al₂O₃ (at Al160, which was bonded to four O)", "note": "A cell of twice the area moves HSE06's energy of charge 0 by +0.20 eV, so the values aren't converged to better than that.", "HSE06": 3.62, "HISS": 3.71, "r²SCAN": 3.41}, {"member": "5.7 Å into the amorphous Al₂O₃ from interface 1, bixbyite In₂O₃(001) under amorphous Al₂O₃ (at Al148, which was bonded to six O)", "HSE06": 5.17, "HISS": 5.17, "r²SCAN": 5.06}], "agreement": {"margin": 0.05, "all methods": {"on_each_member's_sign": {"agree": 4, "disagree": 0}, "on_each_pair's_order": {"agree": 6, "disagree": 0}}, "HISS against HSE06": {"on_each_member's_sign": {"agree": 4, "disagree": 0}, "on_each_pair's_order": {"agree": 6, "disagree": 0}, "mean_difference": 0.0575, "mean_absolute_difference_as_percent_of_the_mean_size": 1.3, "mean_absolute_difference_in_changes_between_members_as_percent_of_their_mean_size": 5.2}, "r²SCAN against HSE06": {"on_each_member's_sign": {"agree": 4, "disagree": 0}, "on_each_pair's_order": {"agree": 6, "disagree": 0}, "mean_difference": -0.155, "mean_absolute_difference_as_percent_of_the_mean_size": 3.5, "mean_absolute_difference_in_changes_between_members_as_percent_of_their_mean_size": 7.3}}}]}